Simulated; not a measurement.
{"material": "amorphous In₈₁Ge₁₀Mg₉ oxide", "family": "amorphous oxide semiconductors", "design": {"base": "In", "second": "Mg", "second_percent": 9, "third": "Ge", "third_percent": 10, "fourth": null, "fourth_percent": 0}, "nominal_atomic_percent": {"Ge": 3.99, "In": 32.34, "Mg": 3.59, "O": 60.08}, "method": "One cell of this glass, which learned potentials quenched from the melt and DFT then relaxed. One cell's values scatter about the glass's. Springs kept the hot anions from pairing. So fast a quench leaves more disorder than a real glass has, and the composition may really crystallise or unmix. VASP then calculated the cells in r²SCAN+rVV10 at one k-point, without spin. A cell counts as relaxed if no force is over 0.15 eV/Å. A learned potential proposes how the ions follow a strain or a field, and directions in which it slides are pinned. That can leave one cell's modulus a fifth too high. The moduli are Voigt's averages, an upper bound. Neighbours are counted within 1.32 times the cation's usual distance to its three nearest anions, and their means are over the cations. The mean bond length averages each kind of bond's median. The formation energy is from the elements' crystals and molecules, whose runs had their own cutoff and k-meshes, with no correction. The electrons' responses are plain r²SCAN's. ε∞ is from our DFT code, by perturbation theory on a 3×3×3 mesh, with the cells as VASP had relaxed them. The ions' part of κ is VASP's, with Born charges from a finite field at one k-point. The spectrum is VASP's, of independent electrons on a 3×3×3 mesh, with the empty bands raised by HSE06's shift. Tauc's line is fitted where α is 30,000 to 200,000 per cm, and no gap is given where it ends well below the cells' lowest transitions. The index is at 633 nm, from our DFT code's ε∞, with that spectrum's dispersion.", "check_against_measurements": {"summary": "Against measurements on dense films and bulk glasses of oxides and oxynitrides, this method's mean error, and its root-mean-square error in a change, were: density 1% low and 5% (45 cases); Young's modulus 18% low and 21% (29 cases); index 1% high and 3% (34 cases); dielectric constant κ 3% low and 37% (76 cases); Tauc gap 13% low and 23% (31 cases, and 1 with no value). Over amorphous materials of all sorts, they were 1% high and 2% for 50 bond lengths, and 1% high and 13% for 53 coordination numbers. No formation energy or thermal conductivity was compared. Those cases had ε∞ from VASP's finite field at one k-point, so the index and κ with our DFT code's ε∞ haven't been compared with measurements.", "properties": {"density": {"bar": "met", "least_change_taken_as_resolved": "12%"}, "Young's modulus": {"bar": "missed, with an error in a change of 21% (23% among films), against a bar of 11% and 64% for predicting no change", "least_change_taken_as_resolved": "26%"}, "refractive index": {"bar": "missed, with an error in a change of 4.1% among films, against a bar of 3.5% and 19% for predicting no change", "least_change_taken_as_resolved": "7%"}, "dielectric constant κ": {"bar": "missed, with an error in a change of 37% (45% among films), against a bar of 15% and 90% for predicting no change", "least_change_taken_as_resolved": "57%"}, "mean bond length": {"bar": "missed, with an error in a change of 2.7% among films, against a bar of 2% and 22% for predicting no change", "least_change_taken_as_resolved": "4%"}, "mean coordination number": {"bar": "missed, with an error in a change of 13% (15% among films), against a bar of 10% and 69% for predicting no change", "least_change_taken_as_resolved": "17%"}}}, "atoms_in_the_cell": {"Ge": 4, "In": 32, "Mg": 3, "O": 59}, "density_g_per_cm3": 6.444, "youngs_modulus_gpa": 106.982, "mean_coordination": 5.41, "mean_bond_length_angstrom": 2.124, "formation_energy_ev_per_atom": -1.864, "static_dielectric_constant": 14.998, "refractive_index": 2.118, "bulk_modulus_gpa": 108.333, "shear_modulus_gpa": 40.056, "electronic_dielectric_constant": 4.245, "hse06_gap_between_levels_at_gamma_ev": 2.469, "failures": [], "structure_from_the_learned_potential": {"cubic_cell_side_angstrom": 10.901, "positions_angstrom": {"Ge": [[6.699, 6.8, 9.834], [3.018, 1.327, 1.253], [6.096, 10.831, 8.65], [4.632, 1.737, 3.9]], "In": [[5.525, 4.39, 6.304], [3.974, 10.532, 6.234], [0.971, 3.612, 1.584], [1.386, 9.931, 8.388], [8.83, 0.312, 9.462], [3.698, 4.8, 2.922], [4.942, 7.479, 5.2], [2.671, 8.029, 0.345], [6.0, 6.829, 2.083], [0.351, 10.516, 0.907], [1.406, 1.249, 3.877], [0.951, 6.508, 2.989], [7.675, 1.6, 5.689], [3.969, 4.882, 10.585], [10.006, 3.504, 4.345], [7.041, 3.108, 10.128], [8.261, 6.501, 4.513], [9.671, 7.638, 9.556], [0.95, 5.106, 9.144], [10.665, 6.932, 6.541], [0.514, 1.554, 6.79], [8.692, 1.29, 2.198], [10.043, 9.515, 4.611], [3.654, 2.217, 8.666], [8.991, 5.09, 1.018], [10.855, 2.345, 9.861], [2.27, 4.452, 6.057], [3.381, 7.101, 8.033], [5.483, 10.469, 0.564], [8.502, 8.787, 1.453], [9.14, 3.979, 7.489], [6.507, 9.901, 4.082]], "Mg": [[6.761, 3.782, 2.689], [3.141, 9.227, 2.848], [7.604, 8.766, 7.083]], "O": [[1.641, 8.203, 2.11], [9.57, 5.177, 5.618], [10.851, 8.453, 8.017], [1.063, 2.93, 5.212], [6.466, 5.984, 5.339], [1.4, 1.727, 0.429], [7.156, 3.318, 6.875], [5.161, 3.471, 9.508], [7.651, 10.634, 7.787], [2.324, 5.304, 1.368], [2.49, 3.739, 9.669], [8.886, 8.038, 5.847], [10.752, 0.555, 8.604], [7.359, 8.124, 3.253], [5.858, 0.896, 4.85], [7.679, 5.536, 2.691], [2.367, 0.796, 7.617], [5.118, 3.456, 3.967], [4.275, 9.433, 4.362], [0.588, 10.849, 5.309], [0.139, 7.631, 4.541], [5.232, 4.869, 1.418], [9.552, 2.31, 6.138], [8.786, 2.593, 9.106], [7.532, 5.281, 10.24], [4.679, 1.059, 2.26], [5.053, 0.854, 7.629], [2.159, 5.292, 4.198], [4.378, 6.804, 3.313], [7.852, 3.12, 1.154], [2.416, 6.595, 9.813], [9.954, 5.824, 8.405], [1.558, 5.991, 7.256], [7.69, 7.626, 8.666], [3.931, 0.955, 10.704], [2.995, 8.985, 7.339], [5.011, 6.487, 9.463], [5.94, 9.057, 6.173], [3.275, 1.162, 4.831], [0.353, 3.362, 8.01], [1.562, 9.576, 10.421], [5.425, 9.509, 9.516], [10.498, 4.892, 2.694], [9.348, 9.481, 10.522], [10.702, 4.24, 10.833], [3.814, 3.341, 6.812], [8.32, 10.702, 4.777], [9.929, 10.042, 2.492], [4.324, 8.874, 1.304], [6.764, 0.86, 10.068], [10.696, 2.122, 2.821], [8.05, 2.631, 3.776], [4.104, 6.042, 6.445], [7.157, 10.553, 1.929], [9.667, 7.061, 0.716], [2.149, 0.018, 2.223], [2.741, 2.71, 2.449], [9.752, 1.064, 0.36], [6.82, 7.748, 0.437]]}}, "structure_relaxed_by_dft": {"cubic_cell_side_angstrom": 10.868, "positions_angstrom": {"Ge": [[6.682, 6.783, 9.788], [3.027, 1.339, 1.24], [6.082, 10.775, 8.595], [4.616, 1.753, 3.888]], "In": [[5.504, 4.383, 6.302], [3.962, 10.509, 6.207], [0.962, 3.615, 1.584], [1.395, 9.897, 8.353], [8.812, 0.302, 9.44], [3.673, 4.801, 2.917], [4.932, 7.47, 5.204], [2.657, 7.973, 0.353], [5.958, 6.835, 2.062], [0.367, 10.471, 0.904], [1.393, 1.234, 3.861], [0.923, 6.505, 2.962], [7.643, 1.582, 5.706], [3.96, 4.856, 10.545], [9.964, 3.491, 4.34], [7.018, 3.08, 10.097], [8.231, 6.472, 4.493], [9.663, 7.611, 9.541], [0.946, 5.09, 9.123], [10.638, 6.914, 6.518], [0.513, 1.549, 6.775], [8.668, 1.277, 2.204], [10.009, 9.487, 4.603], [3.641, 2.198, 8.638], [8.951, 5.067, 1.02], [10.835, 2.331, 9.837], [2.249, 4.434, 6.033], [3.369, 7.085, 8.003], [5.47, 10.41, 0.542], [8.487, 8.762, 1.462], [9.107, 3.971, 7.479], [6.484, 9.889, 4.045]], "Mg": [[6.729, 3.767, 2.686], [3.133, 9.201, 2.841], [7.583, 8.73, 7.048]], "O": [[1.613, 8.212, 2.098], [9.545, 5.164, 5.612], [10.82, 8.433, 7.99], [1.051, 2.913, 5.187], [6.471, 6.001, 5.405], [1.404, 1.722, 0.434], [7.127, 3.312, 6.884], [5.144, 3.453, 9.474], [7.65, 10.605, 7.738], [2.3, 5.332, 1.359], [2.472, 3.708, 9.661], [8.861, 8.014, 5.816], [10.731, 0.543, 8.583], [7.332, 8.102, 3.246], [5.835, 0.904, 4.839], [7.629, 5.525, 2.683], [2.372, 0.784, 7.583], [5.1, 3.475, 3.979], [4.283, 9.418, 4.332], [0.594, 10.805, 5.307], [0.168, 7.627, 4.534], [5.204, 4.86, 1.408], [9.517, 2.298, 6.134], [8.765, 2.575, 9.084], [7.51, 5.259, 10.202], [4.689, 1.093, 2.236], [5.053, 0.865, 7.589], [2.116, 5.273, 4.174], [4.365, 6.779, 3.329], [7.821, 3.1, 1.159], [2.404, 6.564, 9.777], [9.918, 5.81, 8.391], [1.551, 5.975, 7.238], [7.686, 7.607, 8.631], [3.924, 0.935, 10.649], [2.976, 8.95, 7.276], [4.997, 6.454, 9.408], [5.903, 9.06, 6.187], [3.256, 1.158, 4.805], [0.361, 3.353, 7.984], [1.579, 9.532, 10.383], [5.395, 9.449, 9.457], [10.442, 4.879, 2.693], [9.33, 9.444, 10.499], [10.661, 4.231, 10.802], [3.793, 3.327, 6.799], [8.297, 10.684, 4.742], [9.908, 10.019, 2.493], [4.329, 8.805, 1.306], [6.742, 0.828, 10.03], [10.66, 2.115, 2.809], [8.011, 2.626, 3.782], [4.075, 6.016, 6.415], [7.129, 10.516, 1.916], [9.661, 7.034, 0.741], [2.168, 0.022, 2.213], [2.746, 2.731, 2.436], [9.729, 1.054, 0.367], [6.814, 7.739, 0.423]]}}, "run_times": ["r²SCAN response to a field in our DFT code, 4 runs (98 to 100 atoms): 27 to 31 s each on one H100."]}